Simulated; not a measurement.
{"formula": "LiAgZrF6", "space_group": "P-31c", "property": "spin–orbit splittings at the band edges", "method": {"name": "r²SCAN with spin–orbit coupling", "program": "dft", "known_error": "In our tests on 11 semiconductors with no atom heavier than tellurium, r²SCAN's split-off energies were typically 5% under the measured ones (in Carrier and Wei, arXiv:cond-mat/0403409), while its gaps are usually too narrow, and its spin splittings have had only one test against measurement (Sakano et al., arXiv:1205.3005)."}, "notes": ["The bands, and so the gap, were made self-consistent with spin–orbit coupling, with no atom moved.", "The crystal has an inversion, which with time reversal keeps every level twofold, so no band's spins are split.", "The remaining notes are on the crystal's structure and ground state.", "r²SCAN puts Cu's and Ag's filled d levels too high, so such a compound's gap is typically 1 to 2 eV too narrow, and can close."], "values": {"r²SCAN_gap_without_the_coupling_eV": 3.87, "r²SCAN_gap_with_the_coupling_eV": 3.8, "valence_top_at": "M", "conduction_bottom_at": "Γ", "valence_spin_splitting_meV": 0, "valence_spin_splitting_coefficient_α_eV_Å": 0, "conduction_spin_splitting_meV": 0, "conduction_spin_splitting_coefficient_α_eV_Å": 0}, "structure": {"cell": {"a": 5.375, "c": 10.222}, "sites": [["Li", "2c", "1/3", "2/3", 0.25], ["Ag", "2b", 0, 0, 0], ["Zr", "2d", "2/3", "1/3", 0.25], ["F", "12i", 0.0018, 0.3712, 0.6426]], "relaxed_in": "r²SCAN", "starting_structure": "a calculated one from the Alexandria database"}, "ground_state": {"method": "r²SCAN", "program": "dft", "energy_above_hull_meV_per_atom": 57, "magnetic_order": "none"}, "notes_on_the_results": {"notes": ["Without the coupling, neither edge is a threefold level that lies clear of the other bands, so no split-off energy is given."]}, "run_times": {"this_property": ["r²SCAN+SOC single point with band energies (18 atoms, 48 k-points, with a search for the band edges over many further k-points): 18 s on 16 vCPUs (Intel Xeon)."]}}